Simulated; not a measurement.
{"formula": "HgGaAlS4", "space_group": "I-4", "property": "Bader charges", "method": {"name": "r²SCAN, with Bader's analysis of the density", "program": "our DFT code", "known_error": "In our tests on over 100 crystals, our DFT code's and VASP's mean charges of an element differed by 0.01 e in the median, and by about 0.3 e at most, in perchlorates, where our DFT code's match a calculation with all the electrons."}, "notes": ["A Bader charge is not an oxidation state: in a salt it's usually smaller, and in an alloy it also counts how the atoms share the space.", "Our own script averages the atoms' charges, and gives any maximum of the density on a bond between two like atoms of a non-metal or metalloid to those atoms.", "The values leave out spin–orbit coupling.", "The remaining notes are on the crystal's structure and ground state.", "The gap in r²SCAN is typically 20 to 30% too narrow, by our tests."], "structure": {"cell": {"a": 5.582, "c": 10.266}, "sites": [["Hg", "2a", 0, 0, 0], ["Ga", "2c", 0, 0.5, 0.25], ["Al", "2b", 0, 0, 0.5], ["S", "8g", 0.2234, 0.2305, 0.3653]], "relaxed_in": "r²SCAN", "starting_structure": "a calculated one, made by putting other elements into a structure from the Materials Project or the Crystallography Open Database and relaxing it with the learned potential PET-OMat"}, "values": {"mean_charges_e": {"Hg": 0.62, "Ga": 1.33, "Al": 2.34, "S": -1.07}, "mean_basin_volumes_Å3": {"Hg": 24.1, "Ga": 12.3, "Al": 5.3, "S": 29.6}}, "ground_state": {"method": "r²SCAN", "program": "our DFT code", "energy_above_hull_meV_per_atom": 2, "magnetic_order": "none"}, "run_times": {"this_property": ["Our DFT code, r²SCAN single point with Bader charges (7 atoms, 245 k-points): 26 s on 4 vCPUs (Intel Xeon)."]}}